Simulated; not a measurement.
{"film": "amorphous In–Ga oxide (In:Ga = 3:1)", "defect": "two H in an oxygen vacancy", "method": "Plane-wave PAW DFT in VASP 6.6.1, with the potentials In_d, Ga_d_GW, Zn, O and H, at 450 eV, in a periodic amorphous cell of about 72 metal atoms, made self-consistent at the one k-point (¼, ¼, ¼). Each run begins with a rough one in PBEsol, which in a charged cell gives a BRMIX warning, as it starts from neutral atoms. Every run is a single point at a structure that r²SCAN relaxed in our DFT code, in a cell that a learned potential had quenched. A defect's structure is a minimum from a search about one site. It needn't be the lowest there, nor its charge the stable one. The cell has one defect for about 100 O, and a uniform background cancels any charge. Its O are matched to the perfect film's by the least movement, which also names any vacant site, and a distance from the defect is from the nearest of that site and its H. r²SCAN and LAK are meta-GGAs, and HSE06 is a screened hybrid. A quadrupole coupling, as NMR sees it, is C_Q = eQV_zz/h, where V_zz is the largest principal value in size of the electric field gradient at the nucleus, with the atoms at rest and no spin. η is that tensor's asymmetry, from 0 to 1, and near 1 the sign of C_Q means little. Q is 2.85783 for ²H, −25.58 for ¹⁷O, 772 for ¹¹⁵In, 107 for ⁷¹Ga and 122 for ⁶⁷Zn, in mb (Pyykkö, Mol. Phys. 116, 1328, 2018), the last good to 8%. The cores are frozen, so their polarisation is left out. The atoms described are any H, any hydroxyl's O, the nearest metal to any H on metal and, where electrons are trapped, the nearby metal or pair of metals whose spheres gain most s electrons in r²SCAN. Beside an H, those must also match the metals that hold the electrons in our DFT code. If that leaves no O or no metal, the most changed one is added, which is that within 4 Å whose 1s level the defect moves most, up or down. In, Ga and Zn count as bonded to O within 2.65, 2.35 and 2.5 Å, and to H within 2.45, 2.2 and 2.25, and H to O within 1.3.", "film's_making": "The film is modelled by 8 cubic, periodic and stoichiometric cells of 180 atoms, with no surface and no hydrogen of their own. A learned potential cooled each from a melt, at 10 K/ps from 1,900 to 700 K, at no pressure. r²SCAN relaxed the cells to zero pressure, though a cube keeps a shear stress of about 1 GPa, and aged them: it put a vacancy (neutral, and +2) or a proton at each O, or a hydride beside each metal atom, relaxed, undid that and relaxed again, and kept any form that was over 0.04 eV lower with no O–O or metal–metal bond. A wider search can still find lower ones. A sputtered or ALD film isn't made so, and its structure may differ.", "known_errors": "Against PySCF's r²SCAN with all electrons in 11 small molecules, the gradients at In, Ga and Zn were on average 10 to 12% too small with the usual potentials, and 2 to 4% with semicore ones, which free the next s and p shells. With either they were about 4% too small at O, and 3% too large at H. In four cells of amorphous InGaZnO₄, semicore potentials raised In's by 10%, Ga's by 9% and Zn's by 4%. No value here is corrected for that. In five defects' cells with the usual potentials, a cutoff of 600 eV or four k-points moved an element's in r²SCAN by under 1% on average. No larger cell was tried, and no second code has repeated a film.", "lab_check": "Against seven measured couplings of Zn, Ga and O in crystalline oxides and hydroxides, r²SCAN's median miss was 20%, which misses our bar of 15%, LAK's 20% and HSE06's 18%. r²SCAN's were 20 to 26% too small at three Ga, 43% at the one Zn, and up to 17% too large at three O. With semicore potentials, which we tried afterwards, its median miss was 18%. We found none at In or H, or in a film.", "series": "Quadrupole couplings: pairs of H in oxygen vacancies in amorphous In–Ga oxide (In:Ga = 3:1)", "cell": {"name": "cell 2, site 76", "atoms_with_no_defect": "In54 Ga18 O108", "side_Å": 13.36, "film's_density_g/cm³": 6.51}, "charge": "0", "hydrogen_is": "two H on metals", "metals_about_the_vacant_site_in_the_perfect_film": "InGa2", "atoms_within_4_Å_of_the_defect_or_described_below,_by_their_numbers_in_this_cell,_xyz_in_Å": "the vacant site: -0.07 -0.24 -0.23; H 179: 0.00 0.00 0.00; H 180: -1.56 -2.09 -0.53; Ga 64: -0.64 -2.11 -1.75; Ga 56: 0.18 -0.71 1.44; In 5: 1.03 1.60 -0.56; O 151: -0.51 -2.41 1.63; O 105: -0.01 -0.60 -2.64; O 162: -2.61 -0.34 -2.00; O 126: 0.77 -3.18 -1.10; O 176: 1.89 -0.51 1.96; O 112: -2.55 -4.41 -1.71; O 170: -0.79 2.06 -1.73; Ga 71: 0.47 -3.62 0.69; O 98: -4.29 -2.51 0.26; Ga 55: -2.35 1.27 -1.18; O 100: 0.44 2.47 1.51; O 95: -0.92 -0.02 2.79; O 78: -1.28 -2.77 -3.41; In 42: -4.36 -1.13 -1.29; O 117: 2.41 0.60 -1.85; O 147: -2.63 1.53 0.62; Ga 70: -3.05 -3.43 -3.29; In 23: -4.26 -4.46 -0.54; O 157: -4.64 -2.88 -2.43; O 133: 3.00 2.23 0.30; O 159: -3.06 -5.28 1.07; In 26: -1.62 -0.35 -3.99; In 35: 1.54 0.36 -3.71; In 17: 0.16 1.59 3.56", "nuclei": [{"nucleus": "²H of atom 179", "is": "an H on metal", "neighbours_(and_how_many_O_each_metal_has)": "Ga at 1.61 Å (3 O), In at 1.98 Å (5 O); nearest O at 2.70 and 2.77 Å", "C_Q_MHz": {"r²SCAN": 0.072, "LAK": 0.075, "HSE06": 0.073}, "η": {"r²SCAN": 0.3, "LAK": 0.3, "HSE06": 0.3}}, {"nucleus": "²H of atom 180", "is": "an H on metal", "neighbours_(and_how_many_O_each_metal_has)": "Ga at 1.53 Å (3 O); nearest O at 2.42 and 2.52 Å", "C_Q_MHz": {"r²SCAN": 0.079, "LAK": 0.082, "HSE06": 0.08}, "η": {"r²SCAN": 0.06, "LAK": 0.08, "HSE06": 0.06}}, {"nucleus": "¹⁷O of atom 162", "is": "the most changed O within 4 Å", "neighbours_(and_how_many_O_each_metal_has)": "Ga at 1.82 Å (4 O), In at 2.05 Å (5 O), In at 2.22 Å (7 O)", "from_the_defect_Å": 2.52, "in_the_perfect_film": "Ga at 1.87 Å (4 O), Ga at 2.00 Å (5 O), In at 2.09 Å (5 O), In at 2.64 Å (7 O)", "moved_from_there_Å": 0.52, "in_the_perfect_film_in_r²SCAN": {"C_Q_MHz": 3.83, "η": 0.54}, "C_Q_MHz": {"r²SCAN": 5.74, "LAK": 5.46, "HSE06": 5.92}, "η": {"r²SCAN": 0.14, "LAK": 0.17, "HSE06": 0.11}}, {"nucleus": "⁷¹Ga of atom 56", "is": "the nearest metal to an H on metal", "neighbours": "O at 1.80, 1.85 and 1.87 Å; H at 1.61 Å; nearest metal In at 3.02 Å", "from_the_defect_Å": 1.61, "in_the_perfect_film": "O at 1.81, 1.81, 1.87 and 1.88 Å; nearest metal In at 2.98 Å", "moved_from_there_Å": 0.1, "in_the_perfect_film_in_r²SCAN": {"C_Q_MHz": 18.3, "η": 0.24}, "C_Q_MHz": {"r²SCAN": 13.9, "LAK": 14.0, "HSE06": 14.2}, "η": {"r²SCAN": 0.61, "LAK": 0.62, "HSE06": 0.69}}, {"nucleus": "⁷¹Ga of atom 64", "is": "the nearest metal to an H on metal", "neighbours": "O at 1.86, 1.89 and 1.89 Å; H at 1.53 Å; nearest metal In at 3.00 Å", "from_the_defect_Å": 1.53, "in_the_perfect_film": "O at 1.82, 1.87, 1.99, 2.00 and 2.06 Å; nearest metal In at 2.92 Å", "moved_from_there_Å": 0.61, "in_the_perfect_film_in_r²SCAN": {"C_Q_MHz": -17.5, "η": 0.5}, "C_Q_MHz": {"r²SCAN": -33.3, "LAK": -33.4, "HSE06": -34.1}, "η": {"r²SCAN": 0.25, "LAK": 0.24, "HSE06": 0.24}}], "other_atoms_within_4_Å": {"columns": "the atom (and its neighbours), its distance from the defect in Å, C_Q in MHz in the perfect film in r²SCAN, the same here in r²SCAN, LAK and HSE06, and η here in r²SCAN", "rows": ["In 5 (5 O and 1 H, was 6 O) 1.98 229 114 113 118 0.39", "O 151 (InGa2) 2.42 5.27 6.28 5.97 6.49 0.29", "O 105 (In2Ga) 2.44 4.67 4.49 4.23 4.73 0.80", "O 126 (Ga3) 2.64 7.32 6.13 5.71 6.35 0.25", "O 176 (In2Ga) 2.77 5.37 5.02 4.65 5.27 0.67", "O 112 (In2Ga) 2.79 2.78 2.74 2.51 2.86 0.27", "O 170 (In2Ga) 2.80 3.97 4.44 4.14 4.67 0.31", "Ga 71 (4 O) 2.82 15.2 -10.0 -10.0 -10.5 0.93", "O 98 (In3) 2.87 4.73 4.97 4.47 5.29 0.22", "Ga 55 (4 O) 2.89 13.6 11.1 11.1 11.5 0.76", "O 100 (In4) 2.92 2.58 2.71 2.49 2.88 0.94", "O 95 (In3Ga) 2.94 3.28 2.80 2.56 2.98 0.25", "O 78 (In2Ga2) 2.97 3.86 4.51 4.28 4.62 0.57", "In 42 (5 O) 3.06 -177 236 233 246 0.33", "O 117 (In3) 3.09 5.97 6.29 5.83 6.61 0.49", "O 147 (In2Ga) 3.10 -4.70 -5.31 -4.98 -5.51 0.65", "Ga 70 (5 O) 3.42 -14.5 -12.2 -12.4 -12.6 0.40", "In 23 (6 O) 3.59 229 224 221 237 0.87", "O 157 (In3Ga) 3.70 -2.34 -2.54 -2.42 -2.64 0.63", "O 133 (In4) 3.75 3.52 3.69 3.55 3.84 0.16", "O 159 (In2Ga) 3.86 4.65 4.83 4.42 5.09 0.54", "In 26 (7 O) 3.87 -296 261 258 273 0.89", "In 35 (5 O, was 6 O) 3.88 166 200 197 208 0.56", "In 17 (5 O) 3.90 257 265 261 278 0.47"]}, "run_times": ["r²SCAN ground state, with core levels and field gradients, in VASP, 2 runs (180 to 181 atoms): 655 to 739 s each on 16 vCPUs (AMD EPYC).", "LAK ground state, with core levels and field gradients, in VASP (181 atoms): 951 s on 16 vCPUs (Intel Xeon).", "HSE06 ground state, with core levels and field gradients, in VASP (181 atoms): 3,517 s on 16 vCPUs (AMD EPYC)."]}